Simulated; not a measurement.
{"formula": "Rh2TiGa", "space_group": "I4/mmm", "property": "relaxed structure and formation energy", "method": {"name": "r²SCAN", "program": "dft", "known_error": "On alloys and other crystals with few anions or none in our tests, it missed measured formation enthalpies by 0.05 eV per atom and volumes by 1.5% on average. Its competing phases and elements may have used one too. Put on one zero, their energies agreed within 0.13 meV per atom in nine of ten, but about one magnetic run in fifty ended in another state."}, "notes": ["A learned potential took the relaxation's first steps, and DFT finished it. No distortion of lower symmetry was looked for, except any that an order of spins or orbitals brings, so the crystal may be unstable against one.", "The hull is built from a list of measured and predicted phases of these elements, in the same method. Most of those were relaxed by a learned potential and then loosely by DFT, which in a few left the potential's cell as it was.", "In our tests the cohesive energies of 22 transition metals missed by 0.4 eV per atom on average, and a compound carries its elements' errors in proportion.", "The states at the Fermi level are averaged over about 0.1 eV.", "The formation energy is relative to fcc Rh, ω-Ti (lower in r²SCAN than its usual form) and α-Ga."], "values": {"formation_energy_eV_per_atom": -0.952, "energy_above_hull_meV_per_atom": 0, "cohesive_energy_eV_per_atom": 5.55, "band_gap_eV": 0.0, "states_at_fermi_level_per_eV_per_atom": 0.27, "unenhanced_sommerfeld_coefficient_mJ_per_K2_per_mol_of_atoms": 0.64, "density_g_per_cm3": 9.57, "volume_Å3_per_atom": 14.03, "magnetic_order": "none", "dimensions_of_bonding": 3, "is_polar": false, "nearest_neighbours_Å": {"Rh–Ga": 2.64, "Rh–Ti": 2.64}, "neighbours": {"Rh": "4 Ti at 2.64 Å, 4 Ga at 2.64 Å and 4 Rh at 2.89 Å [cuboctahedron]", "Ti": "8 Rh at 2.64 Å and 4 Ga at 2.89 Å [cuboctahedron]", "Ga": "8 Rh at 2.64 Å and 4 Ti at 2.89 Å [cuboctahedron]"}, "lowest_mixture_of_other_formulas": [{"formula": "TiRh4Ga3", "space_group": "P4/mmm", "share_of_atoms": 0.571, "formation_energy_eV_per_atom": -0.831, "structure_is_from": "Alexandria"}, {"formula": "Ti5Rh6Ga", "space_group": "Immm", "share_of_atoms": 0.429, "formation_energy_eV_per_atom": -0.84, "structure_is_from": "Alexandria"}], "energy_above_that_mixture_meV_per_atom": -117}, "structure": {"cell": {"a": 4.092, "c": 6.704}, "sites": [["Rh", "4d", 0, 0.5, 0.25], ["Ti", "2a", 0, 0, 0], ["Ga", "2b", 0, 0, 0.5]], "relaxed_in": "r²SCAN", "before_relaxation": {"source": "a calculated one from the Open Quantum Materials Database", "space_group": "I4/mmm", "cell": {"a": 4.118, "c": 6.765}, "sites": [["Rh", "4d", 0, 0.5, 0.25], ["Ti", "2a", 0, 0, 0], ["Ga", "2b", 0, 0, 0.5]]}}, "notes_on_the_results": {"notes": ["Another structure of this formula, one from the Materials Project in space group Fm-3m, lies 36 meV per atom above the crystal.", "The relaxed crystal is itself among the listed phases, one from OQMD.", "No lower state came from starting with parallel or opposed spins."]}, "run_times": {"relaxation_and_ground_state": ["The learned potential PET-MAD, first guess at the structure, which DFT may not use (4 atoms): 10 s on 4 vCPUs (Intel Xeon).", "r²SCAN single point, 8 runs: from 6 s (4 atoms, 600 k-points, light settings) to 17 s (8 atoms, 300 k-points, spin-polarised, light settings) on 4 vCPUs (AMD EPYC), summing to 81 s.", "r²SCAN relaxation (4 atoms, 9×9×9 k-mesh, 6 steps): 24 s on 4 vCPUs (AMD EPYC).", "r²SCAN relaxation (4 atoms, 3,888 k-points, 5 steps): 14 s on 16 vCPUs (AMD EPYC).", "r²SCAN single point with band energies (4 atoms, 800 k-points, bands at 336 k-points): 12 s on 4 vCPUs (AMD EPYC).", "Together these used 12 vCPU-minutes."]}}